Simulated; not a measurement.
{"formula": "C21H34O4SSi", "space_group": "P1", "property": "relaxed structure and formation energy", "method": {"name": "r²SCAN+rVV10", "program": "dft", "known_error": "On molecular and organic crystals with hydrogen in our tests, none with a Hubbard U, it put 14 formation energies 0.1 eV per atom below their measured enthalpies, and made volumes 5% too small, on average. Its competing phases and elements may have used any of our builds. Put on one zero, their energies agreed within 0.13 meV per atom in nine of ten, but about one magnetic run in fifty ended in another state."}, "notes": ["The hull is built from a list of measured and predicted phases of these elements, in the same method. Most of those were relaxed by a learned potential and then loosely by DFT, which in a few left the potential's cell as it was.", "The formation energy leaves out zero-point energy, which matters with so much hydrogen.", "The cohesive energy is relative to free atoms, and not to free molecules.", "An organic compound can lie far above the hull and still keep, since its bonds change only over high barriers.", "The groups are judged by their atoms' distances, and leave out bonds to metals.", "A label such as H1 counts that element's sites, in the structure's order.", "Our list of phases has no other structure of this formula, so none was compared.", "In a crystal of molecules, the gap in r²SCAN+rVV10 was typically 35 to 45% narrower than by G₀W₀ in our tests."], "values": {"formation_energy_eV_per_atom": -0.236, "energy_above_hull_meV_per_atom": 177, "cohesive_energy_eV_per_atom": 4.51, "band_gap_eV": 3.94, "gap_is_direct": false, "least_direct_gap_eV": 3.95, "density_g_per_cm3": 1.3, "volume_Å3_per_atom": 8.61, "magnetic_order": "none", "covalent_groups_of_non_metals_per_formula_unit": {"C21H34O4SSi": 1}, "dimensions_of_bonding": 0, "is_polar": true, "nearest_neighbours_Å": {"H–O": 0.97, "H–C": 1.08, "C–C": 1.33, "C–O": 1.42, "O–S": 1.45, "Si–O": 1.66}, "neighbours": {"H1, H2, H3, H4, H5, H6, H7, H8, H9, H10, H11, H12, H13, H14, H15, H16, H17, H18, H19, H20, H21, H22, H23, H24, H25, H27, H28, H29, H30, H31, H32, H33 and H34": "1 C at 1.08 to 1.10 Å", "H26": "1 O at 0.97 Å, facing 1 O at 1.96 Å (O–H···O 156°)", "Si": "1 O at 1.66 Å and 3 C (2 at 1.87 and 1 at 1.89 Å) [SiOC₃ tetrahedron, angles 105 to 113°]", "C1, C2, C15, C16 and C17": "1 H at 1.08 to 1.09 Å and 2 C at 1.39 Å (C–C–C 119 to 120°)", "C3, C9, C11, C12 and C21": "3 H at 1.09 to 1.10 Å and 1 C at 1.53 Å", "C4": "2 C at 1.33 and 1.51 Å (128° apart) and 1 S at 1.77 Å", "C5 and C14": "3 H at 1.09 Å and 1 Si at 1.87 Å", "C6 and C13": "1 H at 1.10 Å, 1 O at 1.42 to 1.43 Å and 2 C at 1.50 to 1.53 Å", "C7": "1 H at 1.09 Å and 2 C at 1.33 and 1.50 Å (C–C–C 126°)", "C8": "3 C at 1.53 Å and 1 Si at 1.89 Å", "C10 and C19": "1 H at 1.10 Å and 3 C at 1.51 to 1.54 Å", "C18": "2 C at 1.39 Å (122° apart) and 1 S at 1.77 Å", "C20": "2 H at 1.09 Å (106° apart) and 2 C at 1.53 and 1.54 Å (C–C–C 120°)", "O1 and O4": "1 S at 1.45 to 1.46 Å", "O2": "1 C at 1.43 Å and 1 Si at 1.66 Å (C–O–Si 123°)", "O3": "1 H at 0.97 Å and 1 C at 1.42 Å", "S": "2 O at 1.45 and 1.46 Å (117° apart) and 2 C at 1.77 Å"}, "lowest_mixture_of_other_formulas": [{"formula": "CH4", "space_group": "I-43m", "share_of_atoms": 0.615, "formation_energy_eV_per_atom": -0.258, "structure_is_from": "the Materials Project"}, {"formula": "C", "share_of_atoms": 0.221}, {"formula": "H2O", "space_group": "R-3", "share_of_atoms": 0.098, "formation_energy_eV_per_atom": -1.067, "structure_is_from": "the Materials Project"}, {"formula": "SiO2", "space_group": "P3_221", "share_of_atoms": 0.049, "formation_energy_eV_per_atom": -3.055, "structure_is_from": "the Materials Project"}, {"formula": "S", "share_of_atoms": 0.016}], "energy_above_that_mixture_meV_per_atom": 177}, "structure": {"cell": {"a": 6.208, "b": 7.621, "c": 11.983, "alpha": 88.48, "beta": 86.33, "gamma": 68.11}, "sites": [["H", "1a", 0, 0, 0], ["H", "1a", 0.0051, 0.0814, 0.8602], ["H", "1a", 0.0774, 0.1971, 0.9695], ["H", "1a", 0.1797, 0.4003, 0.2394], ["H", "1a", 0.1802, 1.0141, 0.5987], ["H", "1a", 0.191, 0.5068, 0.7293], ["H", "1a", 0.1773, 0.6225, 0.0386], ["H", "1a", 0.1982, 0.4589, 0.9329], ["H", "1a", 0.2369, 0.0775, 0.3132], ["H", "1a", 0.2193, 0.3925, 0.4889], ["H", "1a", 0.3646, 0.2397, 0.5961], ["H", "1a", 0.3818, 0.8373, 0.097], ["H", "1a", 0.3936, 0.6615, 0.3314], ["H", "1a", 0.4045, 0.0421, 0.7567], ["H", "1a", 0.4412, 0.0431, 0.067], ["H", "1a", 0.4514, 0.1649, 0.8706], ["H", "1a", 0.4894, 0.7538, 0.5532], ["H", "1a", 0.5242, 0.2703, 0.4744], ["H", "1a", 0.4988, 0.4702, 0.1448], ["H", "1a", 0.573, 0.4423, 0.6402], ["H", "1a", 0.5513, 0.1506, 0.2223], ["H", "1a", 0.6493, 0.8208, 0.0264], ["H", "1a", 0.661, 0.9432, 0.8308], ["H", "1a", 0.6655, 0.377, 0.8328], ["H", "1a", 0.7352, 0.483, 0.9462], ["H", "1a", 0.7491, 0.6064, 0.4033], ["H", "1a", 0.7913, 0.5481, 0.808], ["H", "1a", 0.7703, 0.9315, 0.5195], ["H", "1a", 0.8177, 0.5904, 0.1531], ["H", "1a", 0.8599, 0.7819, 0.6948], ["H", "1a", 0.8965, 0.0984, 0.6615], ["H", "1a", 0.9259, 0.616, 0.5868], ["H", "1a", 0.9461, 0.1686, 0.5233], ["H", "1a", 0.9855, 0.6896, 0.9302], ["Si", "1a", 0.3682, 0.6955, 0.8654], ["C", "1a", 0.0449, 0.3432, 0.2342], ["C", "1a", 0.076, 0.1646, 0.2765], ["C", "1a", 0.0932, 0.0585, 0.9385], ["C", "1a", 0.0935, 0.8083, 0.4299], ["C", "1a", 0.1652, 0.6073, 0.9492], ["C", "1a", 0.2182, 0.6141, 0.6727], ["C", "1a", 0.3199, 0.7035, 0.4156], ["C", "1a", 0.3505, 0.9301, 0.9217], ["C", "1a", 0.379, 0.3427, 0.5339], ["C", "1a", 0.4203, 0.5036, 0.5903], ["C", "1a", 0.4626, 0.9041, 0.0344], ["C", "1a", 0.4738, 0.0246, 0.8396], ["C", "1a", 0.4866, 0.6324, 0.5064], ["C", "1a", 0.6676, 0.5106, 0.8629], ["C", "1a", 0.66, 0.3842, 0.1814], ["C", "1a", 0.6871, 0.207, 0.225], ["C", "1a", 0.8388, 0.4516, 0.1858], ["C", "1a", 0.8958, 0.0988, 0.2709], ["C", "1a", 0.954, 0.8806, 0.5384], ["C", "1a", 0.9828, 0.72, 0.6239], ["C", "1a", 0.998, 0.0508, 0.5825], ["O", "1a", 0.0925, 0.7468, 0.2155], ["O", "1a", 0.282, 0.7418, 0.7357], ["O", "1a", 0.713, 0.526, 0.4595], ["O", "1a", 0.7171, 0.8465, 0.3282], ["S", "1a", 0.9433, 0.8611, 0.3055]], "relaxed_in": "r²SCAN+rVV10", "before_relaxation": {"source": "a measured one from the Crystallography Open Database", "space_group": "P1", "cell": {"a": 6.409, "b": 7.74, "c": 12.164, "alpha": 87.75, "beta": 86.3, "gamma": 67.76}, "sites": [["H", "1a", 0, 0, 0], ["H", "1a", 0.0025, 0.0619, 0.873], ["H", "1a", 0.0647, 0.1754, 0.9642], ["H", "1a", 0.1352, 0.3701, 0.2452], ["H", "1a", 0.1515, 0.9981, 0.6053], ["H", "1a", 0.1739, 0.5137, 0.7393], ["H", "1a", 0.1779, 0.6054, 0.0407], ["H", "1a", 0.1841, 0.4698, 0.9434], ["H", "1a", 0.1977, 0.0668, 0.3127], ["H", "1a", 0.2195, 0.3877, 0.5112], ["H", "1a", 0.3429, 0.2484, 0.6084], ["H", "1a", 0.3594, 0.8352, 0.0922], ["H", "1a", 0.3643, 0.654, 0.3581], ["H", "1a", 0.3822, 0.0274, 0.7741], ["H", "1a", 0.414, 0.0188, 0.0677], ["H", "1a", 0.4382, 0.1306, 0.873], ["H", "1a", 0.4654, 0.7333, 0.5624], ["H", "1a", 0.4865, 0.2733, 0.5006], ["H", "1a", 0.5031, 0.4364, 0.1721], ["H", "1a", 0.5289, 0.4368, 0.6529], ["H", "1a", 0.5595, 0.136, 0.2424], ["H", "1a", 0.5941, 0.8192, 0.0306], ["H", "1a", 0.6094, 0.9267, 0.8376], ["H", "1a", 0.6363, 0.3921, 0.8503], ["H", "1a", 0.6883, 0.4938, 0.9511], ["H", "1a", 0.7191, 0.5724, 0.4259], ["H", "1a", 0.7348, 0.5524, 0.827], ["H", "1a", 0.785, 0.9209, 0.5291], ["H", "1a", 0.7905, 0.5507, 0.1729], ["H", "1a", 0.8597, 0.7695, 0.6972], ["H", "1a", 0.8982, 0.0851, 0.6571], ["H", "1a", 0.9245, 0.6207, 0.6017], ["H", "1a", 0.9546, 0.1367, 0.533], ["H", "1a", 0.9945, 0.6762, 0.9489], ["Si", "1a", 0.3426, 0.6894, 0.8763], ["C", "1a", 0.0196, 0.3216, 0.2438], ["C", "1a", 0.0567, 0.1423, 0.2843], ["C", "1a", 0.0755, 0.0515, 0.9427], ["C", "1a", 0.0842, 0.7938, 0.4427], ["C", "1a", 0.1521, 0.5995, 0.9626], ["C", "1a", 0.1979, 0.6068, 0.6859], ["C", "1a", 0.3032, 0.6895, 0.4307], ["C", "1a", 0.3249, 0.9218, 0.9281], ["C", "1a", 0.3578, 0.3372, 0.5517], ["C", "1a", 0.3963, 0.497, 0.6064], ["C", "1a", 0.4329, 0.8965, 0.0398], ["C", "1a", 0.45, 0.0096, 0.8457], ["C", "1a", 0.4629, 0.6228, 0.5234], ["C", "1a", 0.6351, 0.5108, 0.8762], ["C", "1a", 0.6438, 0.361, 0.2009], ["C", "1a", 0.6767, 0.183, 0.242], ["C", "1a", 0.8145, 0.4291, 0.2016], ["C", "1a", 0.8844, 0.0759, 0.2825], ["C", "1a", 0.9467, 0.8708, 0.5485], ["C", "1a", 0.9711, 0.7138, 0.6356], ["C", "1a", 0.9918, 0.0378, 0.5897], ["O", "1a", 0.0849, 0.7263, 0.2331], ["O", "1a", 0.2581, 0.7321, 0.7488], ["O", "1a", 0.6859, 0.5153, 0.4801], ["O", "1a", 0.7221, 0.822, 0.343], ["S", "1a", 0.9378, 0.8397, 0.3193]]}}, "measured": ["Measured at 150 K: a = 6.409 Å, b = 7.740 Å, c = 12.164 Å, α = 87.75°, β = 86.30° and γ = 67.76° (Journal of the American Chemical Society, 2009; COD 4104645). The relaxed volume is 5.8% smaller. In the measured cell, the relaxed fractional coordinates put every atom but H within 0.15 Å of its measured place, and every H within 0.28 Å. A measured place of H is often rough, above all where it was found with X-rays, which hardly see H and put it too near the atom that it is bonded to."], "notes_on_the_results": {"notes": ["DFT reaches this structure both by itself and after a learned potential has taken the relaxation's first steps. No distortion of lower symmetry was looked for, except any that an order of spins or orbitals brings, so the crystal may be unstable against one.", "Its volume ends 6% smaller than in the measured structure from which it began. The calculation leaves out thermal and zero-point expansion.", "The strongest bonds, judged by their lengths, form separate H₃₄SiC₂₁O₄S groups, and the shortest contact between those is H–O at 1.96 Å. Between atoms other than H it is O–O at 2.88 Å.", "The formation energy is relative to H₂ molecules, diamond Si, graphite, O₂ molecules and orthorhombic S₈.", "No moments survive from a start with parallel spins.", "The band gap is indirect, from a point near k = (0.12, −0.44, 0.28) to a point near k = (0.11, −0.27, 0.17). At their nearest, the two edges' k-points lie 0.17 Å⁻¹ apart. The least direct gap lies at the zone-boundary point k = (0, 0.5, 0). Here k is in the reciprocal axes of the conventional cell."]}, "run_times": {"relaxation_and_ground_state": ["The learned potential PET-MAD, first guess at the structure, which DFT may not use (61 atoms): 88 s on 4 vCPUs (AMD EPYC).", "r²SCAN+rVV10 single point, 2 runs (61 atoms, 18 k-points, spin-polarised): 21 s each on 16 vCPUs (AMD EPYC).", "r²SCAN+rVV10 relaxation, 3 runs (61 atoms): from 29 s (12 k-points, 13 steps) to 48 s (18 k-points, 12 steps) on 16 vCPUs (AMD EPYC), summing to 2.0 min.", "r²SCAN+rVV10 single point with band energies, 3 runs (61 atoms, 24 k-points): from 18 s (bands at 15 k-points) to 39 s (bands at 88 k-points) on 16 vCPUs (AMD EPYC), summing to 92 s.", "Together these used 73 vCPU-minutes."]}}